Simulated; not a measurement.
{"formula": "GdWO4I", "space_group": "C2/m", "property": "Bader charges", "method": {"name": "r²SCAN, with Bader's analysis of the density", "program": "our DFT code", "known_error": "In our tests on over 100 crystals, our DFT code's and VASP's mean charges of an element differed by 0.01 e in the median, and by about 0.3 e at most, in perchlorates, where our DFT code's match a calculation with all the electrons."}, "notes": ["Sites are numbered by element in the order of the structure's list, and are given only where an element's atoms differ by 0.05 e or more.", "A Bader charge is not an oxidation state: in a salt it's usually smaller, and in an alloy it also counts how the atoms share the space.", "Our own script averages the atoms' charges, and gives any maximum of the density on a bond between two like atoms of a non-metal or metalloid to those atoms.", "The values leave out spin–orbit coupling.", "The remaining notes are on the crystal's structure and ground state.", "The gap in r²SCAN is typically 20 to 30% too narrow, by our tests.", "r²SCAN can choose the wrong magnetic order, or give one to a crystal that really has none."], "caution": "The crystal's structure or ground state is in some doubt; see the notes after the results.", "structure": {"cell": {"a": 10.924, "b": 7.254, "c": 7.127, "beta": 106.24}, "sites": [["Gd", "4i", 0.2452, 0, 0.1374], ["W", "4i", 0.3665, 0, 0.7386], ["O", "4i", 0.3058, 0, 0.481], ["O", "4i", 0.4648, 0, 0.1968], ["O", "8j", 0.1915, 0.31, 0.1492], ["I", "4i", 0.0196, 0, 0.7528]], "relaxed_in": "r²SCAN", "starting_structure": "a calculated one from the Open Quantum Materials Database"}, "values": {"mean_charges_e": {"Gd": 2.21, "W": 2.99, "O": -1.14, "I": -0.63}, "charges_of_unlike_sites_e": {"O1": -1.11, "O2": -1.12, "O3": -1.17}, "mean_basin_volumes_Å3": {"Gd": 15.4, "W": 11.4, "O": 16.4, "I": 43.0}}, "ground_state": {"method": "r²SCAN", "program": "our DFT code", "energy_above_hull_meV_per_atom": 25, "magnetic_order": "ferromagnetic", "kind_of_order_is_decided_in_this_method": false}, "notes_on_the_results": {"notes": ["The remaining notes are on the crystal's structure and ground state.", "The magnetic order is undecided, since the lowest states are too close to rank with confidence.", "The gap depends on the order: in r²SCAN and on the same k-points, another state, with opposed spins and no net moment, has a gap that is 0.07 eV wider."]}, "run_times": {"this_property": ["Our DFT code, r²SCAN single point with Bader charges (14 atoms, 144 k-points, spin-polarised): 47 s on 16 vCPUs (Intel Xeon)."]}}